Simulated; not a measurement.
{"formula": "ZrHI3", "space_group": "Ima2", "property": "band gap", "method": {"name": "HSE06, without phonons or spin–orbit coupling, but for the values that name the coupling", "program": "dft", "known_error": "In our tests on 150 semiconductors to which it gave 1 to 4 eV, HSE06 missed the measured gap by 0.3 eV on average, and was up to about 1 eV too narrow in ionic ones."}, "notes": ["The change that spin–orbit coupling makes to the gap is from HSE06 made self-consistent with it.", "In our tests on 16 gaps under 4 eV, HSE06 with the coupling was 0.2 eV narrower than measured on average, and it can be 1 eV narrower in an ionic crystal.", "Coordinates of k are in the reciprocal axes of the conventional cell."], "values": {"band_gap_eV": 2.75, "gap_type": "direct", "valence_top_at": "zone-boundary point k = (1, 0, 0)", "conduction_bottom_at": "zone-boundary point k = (1, 0, 0)", "least_direct_gap_eV": 2.75, "band_gap_with_spin_orbit_eV": 2.59, "gap_type_with_spin_orbit": "indirect", "least_direct_gap_with_spin_orbit_eV": 2.64}, "structure": {"cell": {"a": 14.013, "b": 9.38, "c": 6.392}, "sites": [["Zr", "4b", 0.25, 0.1746, 0], ["H", "4b", 0.25, 0.167, 0.3008], ["I", "4b", 0.25, 0.6099, 0.5975], ["I", "8c", 0.1081, 0.1295, 0.6669]], "relaxed_in": "r²SCAN+rVV10", "starting_structure": "a calculated one from the Alexandria database"}, "ground_state": {"method": "r²SCAN+rVV10", "program": "dft", "energy_above_hull_meV_per_atom": 52, "band_gap_eV": 2.2, "band_gap_with_spin_orbit_eV": 2.05, "magnetic_order": "none"}, "run_times": {"this_property": ["HSE06 single point with band energies, 2 runs (10 atoms): 12 s (12 k-points, bands at 2 k-points) and 21 s (32 k-points, bands at 1 k-point) on 16 vCPUs (AMD EPYC).", "HSE06+SOC single point with band energies (10 atoms, 12 k-points, bands at 2 k-points): 44 s on 32 vCPUs (AMD EPYC).", "Together these used 32 vCPU-minutes."]}}